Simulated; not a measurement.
{"formula": "TlV3O6(SeO3)2", "space_group": "P6_3", "property": "electric field gradients and quadrupole couplings", "method": {"name": "r²SCAN+rVV10", "program": "dft", "known_error": "In our tests on 74 crystals, 83 quadrupole couplings of various elements lay typically 10% from the measured ones, and within 25% four times in five, though small ones can be far off."}, "notes": ["The gradients are for atoms at rest. Vzz is the tensor's principal value of largest size. A coupling is the size of eQVzz/h, for the isotope's tabulated quadrupole moment Q (Stone, IAEA, INDC(NDS)-0833, 2021). A site's number counts its element's sites in the structure's order.", "Spin–orbit coupling is left out, which can move the gradients at and beside Tl. In our tests it moved some heavy elements' by next to nothing, and Bi's in Bi₂Se₃ by over half.", "We haven't compared a gradient at Tl with measurement, so the known error doesn't cover it.", "The remaining notes are on the crystal's structure and ground state.", "In our tests on thirteen oxides of pentavalent V, the gap in r²SCAN was from 13% narrower than the measured one to 30% wider, and more often wider."], "caution": "Some of these results are doubtful; see the notes after them.", "structure": {"cell": {"a": 7.06, "c": 11.287}, "sites": [["Tl", "2b", "1/3", "2/3", 0.016], ["V", "6c", 0.1233, 0.3343, 0.3615], ["Se", "2a", 0, 0, 0.1363], ["Se", "2b", "1/3", "2/3", 0.5922], ["O", "6c", 0.0797, 0.5396, 0.3354], ["O", "6c", 0.1179, 0.8656, 0.2027], ["O", "6c", 0.1239, 0.8707, 0.8953], ["O", "6c", 0.1983, 0.7828, 0.5268]], "relaxed_in": "r²SCAN+rVV10", "starting_structure": "a calculated one from the Materials Project"}, "values": {"sites": {"Tl": {"Vzz_1e21_V_per_m2": 3.19, "asymmetry": 0.0}, "V": {"Vzz_1e21_V_per_m2": -5.7, "asymmetry": 0.71, "Vzz_axis": "at 40° to its shortest bond (to O)", "isotope": "51V", "quadrupole_coupling_size_MHz": 7.16, "highest_NQR_line_MHz": 1.45}, "Se1": {"Vzz_1e21_V_per_m2": -38.7, "asymmetry": 0.0}, "Se2": {"Vzz_1e21_V_per_m2": -37.9, "asymmetry": 0.0}, "O1": {"Vzz_1e21_V_per_m2": -3.71, "asymmetry": 0.63, "isotope": "17O", "quadrupole_coupling_size_MHz": 2.3, "highest_NQR_line_MHz": 0.645}, "O2": {"Vzz_1e21_V_per_m2": 13.7, "asymmetry": 0.29, "isotope": "17O", "quadrupole_coupling_size_MHz": 8.49, "highest_NQR_line_MHz": 2.51}, "O3": {"Vzz_1e21_V_per_m2": -3.81, "asymmetry": 0.82, "isotope": "17O", "quadrupole_coupling_size_MHz": 2.36, "highest_NQR_line_MHz": 0.642}, "O4": {"Vzz_1e21_V_per_m2": 13.9, "asymmetry": 0.21, "isotope": "17O", "quadrupole_coupling_size_MHz": 8.59, "highest_NQR_line_MHz": 2.56}}}, "ground_state": {"method": "r²SCAN+rVV10", "program": "dft", "energy_above_hull_meV_per_atom": 0, "magnetic_order": "none"}, "notes_on_the_results": {"notes": ["By Löwdin's projections, V's d orbitals hold 3.21 electrons, and dxy + dx²−y² − (dxz + dyz)/2 − dz² is −0.17, with z along the axis of Vzz. These counts move charge from anions to cations, so they compare only between sites with like neighbours, and to about 0.03 electron. A positive imbalance makes Vzz more positive, but uneven p orbitals, which aren't counted, often outweigh it.", "Where the asymmetry is near 1, Vzz's sign and axis say little."]}, "run_times": {"this_property": ["r²SCAN+rVV10 single point with electric field gradients (36 atoms, 108 k-points): 21 s on 16 vCPUs (AMD EPYC).", "r²SCAN+rVV10 single point (36 atoms, 108 k-points): 30 s on 16 vCPUs (AMD EPYC).", "Together these used 14 vCPU-minutes."]}}